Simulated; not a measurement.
{"formula": "CoSbS3", "space_group": "Pnma", "property": "effective masses", "method": {"name": "r²SCAN without spin–orbit coupling or phonons, as the bare bands' conductivity masses, averaged over each edge's carriers at 300 K", "program": "The DFT code and BoltzTraP2 26.3.1", "known_error": "We have no test on the edges of a gap that may lie between d levels, whose masses depend strongly on the functional."}, "notes": ["A carrier's mass is the harmonic mean over directions.", "The distance to the next band is the least at one k-point, among the states within 0.1 eV of the edge.", "Coordinates of k are in the reciprocal axes of the conventional cell."], "caution": "Some of these results are doubtful; see the notes after them.", "structure": {"cell": {"a": 8.502, "b": 3.537, "c": 12.551}, "sites": [["Co", "4c", 0.1565, 0.25, 0.0463], ["Sb", "4c", 0.0191, 0.25, 0.6653], ["S", "4c", 0.1831, 0.25, 0.4925], ["S", "4c", 0.2813, 0.25, 0.2067], ["S", "4c", 0.4991, 0.25, 0.5969]], "relaxed_in": "r²SCAN", "starting_structure": "a calculated one from the Alexandria database"}, "values": {"electron_mass_mₑ": 1.0, "electron_masses_by_direction_mₑ": {"along a": 0.7, "along b": 1.0, "along c": 2.2}, "electron_density_of_states_mass_mₑ": 1.8, "effective_density_of_conduction_states_at_300_K_per_cm3": 5.9e+19, "conduction_bottom_at": "zone-boundary point k = (0, 0.5, 0.5)", "distance_to_the_next_conduction_band_eV": 0.0, "hole_mass_mₑ": 0.74, "hole_masses_by_direction_mₑ": {"along a": 0.66, "along b": 0.7, "along c": 0.88}, "hole_density_of_states_mass_mₑ": 0.76, "effective_density_of_valence_states_at_300_K_per_cm3": 1.6e+19, "valence_top_at": "Γ", "distance_to_the_next_valence_band_eV": 0.17}, "ground_state": {"method": "r²SCAN", "program": "dft", "energy_above_hull_meV_per_atom": 36, "magnetic_order": "none"}, "notes_on_the_results": {"notes": ["Two bands meet at the conduction bottom.", "The gap of these bands, 0.47 eV, is well under HSE06's with spin–orbit coupling, 1.04, but HSE06 can overstate the gaps of such compounds, so either may be the nearer.", "The remaining notes are on the crystal's structure and ground state.", "In r²SCAN, a gap as narrow as this crystal's is often half the real one, or less."]}, "run_times": {"this_property": ["r²SCAN single point with band energies, 6 runs (20 atoms, 60 k-points): from 9 s (bands at 21 k-points) to 35 s (bands at 202 k-points) on 16 vCPUs (AMD EPYC), summing to 2.4 min.", "BoltzTraP2, band interpolation and Boltzmann transport (20 atoms, 8 bands, 472 irreducible k-points): 17 s on 4 vCPUs (AMD EPYC).", "Together these used 40 vCPU-minutes."]}}